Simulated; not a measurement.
{"formula": "Ca3Pd2P3", "space_group": "Cmcm", "property": "Bader charges", "method": {"name": "r²SCAN, with Bader's analysis of the density", "program": "our DFT code", "known_error": "In our tests on over 100 crystals, our DFT code's and VASP's mean charges of an element differed by 0.01 e in the median, and by about 0.3 e at most, in perchlorates, where our DFT code's match a calculation with all the electrons."}, "notes": ["Sites are numbered by element in the order of the structure's list, and are given only where an element's atoms differ by 0.05 e or more.", "A Bader charge is not an oxidation state: in a salt it's usually smaller, and in an alloy it also counts how the atoms share the space.", "Our own script averages the atoms' charges, and gives any maximum of the density on a bond between two like atoms of a non-metal or metalloid to those atoms.", "Electrons between the atoms, as in an electride, count as an atom's unless the density has a maximum there."], "values": {"mean_charges_e": {"Ca": 1.43, "Pd": -0.65, "P": -0.99}, "charges_of_unlike_sites_e": {"P1": -1.39, "P2": -0.8}, "mean_basin_volumes_Å3": {"Ca": 13.5, "Pd": 22.8, "P": 25.0}}, "structure": {"cell": {"a": 4.141, "b": 10.537, "c": 14.777}, "sites": [["Ca", "4c", 0, 0.0715, 0.25], ["Ca", "8f", 0, 0.3569, 0.0972], ["Pd", "8f", 0, 0.3558, 0.6155], ["P", "4c", 0, 0.7835, 0.25], ["P", "8f", 0, 0.0756, 0.0518]], "relaxed_in": "r²SCAN", "starting_structure": "a calculated one from the Alexandria database"}, "ground_state": {"method": "r²SCAN", "program": "our DFT code", "energy_above_hull_meV_per_atom": 17, "magnetic_order": "none"}, "run_times": {"this_property": ["Our DFT code, r²SCAN single point with Bader charges (16 atoms, 288 k-points): 13 s on 16 vCPUs (AMD EPYC)."]}}